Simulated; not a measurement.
{"formula": "In8SbAs7", "space_group": "F-43m", "property": "shifts of the vibrations at Γ with pressure", "method": {"name": "harmonic modes at Γ, from force constants by displacements in r²SCAN+rVV10, in cells with 2% less and more volume, with the shape and atoms relaxed", "program": "The DFT code, with our own scripts for the modes and their slopes", "known_error": "In our only test on a metal, Sb, the slope was nearly twice the measured one, while in 14 insulators without moments, half of 62 measured slopes, all under 10 cm⁻¹ per GPa, were met within 0.4."}, "notes": ["A Grüneisen parameter is −d ln ν/d ln V, and a slope is that times the frequency over the bulk modulus, both at zero pressure and 0 K.", "Under 50 cm⁻¹ neither a Grüneisen parameter nor a slope counts as a value, since a small error in the forces can change them much.", "In our tests, two codes' Grüneisen parameters differed by up to 0.15 for lines above 170 cm⁻¹, and mostly by up to 0.4 for those from 90 to 150, and none under 90 was compared. For a line near 90 cm⁻¹ that pressure softens fast, they were −5.9 and −4.4.", "The k-points can move a metal's low modes far: in our tests a denser mesh raised one by half in one metal, and made a large imaginary one real in another.", "The values leave out spin–orbit coupling."], "caution": "Some of these results are doubtful; see the notes after them.", "structure": {"cell": {"a": 12.278}, "sites": [["In", "16e", 0.1295, 0.1295, 0.1295], ["In", "16e", 0.6247, 0.6247, 0.6247], ["Sb", "4a", 0, 0, 0], ["As", "4b", 0.5, 0.5, 0.5], ["As", "24g", 0.5005, 0.25, 0.25]], "relaxed_in": "r²SCAN+rVV10", "starting_structure": "an ordered model of a disordered alloy, made by putting other elements into a structure from the Materials Project or the Crystallography Open Database and relaxing it with the learned potential PET-OMat"}, "values": {"highest_mode_slope_cm-1_per_GPa": 5.5, "highest_mode_gruneisen_parameter": 1.47, "least_gruneisen_parameter_of_modes_from_50_cm-1": -2.1, "modes": [{"frequency_cm-1": 38, "symmetry": "T2", "allowed_in": "Raman and infrared", "gruneisen_parameter": null, "slope_cm-1_per_GPa": null, "kinetic_energy_and_motion": "In 57%, Sb 27%, As 16%"}, {"frequency_cm-1": 40, "symmetry": "T1", "allowed_in": "neither Raman nor infrared", "gruneisen_parameter": null, "slope_cm-1_per_GPa": null, "kinetic_energy_and_motion": "In 65%, As 35%"}, {"frequency_cm-1": 41, "symmetry": "E", "allowed_in": "Raman", "gruneisen_parameter": null, "slope_cm-1_per_GPa": null, "kinetic_energy_and_motion": "In 65%, As 35%"}, {"frequency_cm-1": 50, "symmetry": "T1", "allowed_in": "neither Raman nor infrared", "gruneisen_parameter": null, "slope_cm-1_per_GPa": null, "kinetic_energy_and_motion": "In 70%, As 30%"}, {"frequency_cm-1": 51, "symmetry": "T2", "allowed_in": "Raman and infrared", "gruneisen_parameter": -2.1, "slope_cm-1_per_GPa": -1.8, "kinetic_energy_and_motion": "In 69%, As 28%"}, {"frequency_cm-1": 147, "symmetry": "T2", "allowed_in": "Raman and infrared", "gruneisen_parameter": 0.7, "slope_cm-1_per_GPa": 1.8, "kinetic_energy_and_motion": "In 83%"}, {"frequency_cm-1": 153, "symmetry": "A1", "allowed_in": "Raman", "gruneisen_parameter": 0.7, "slope_cm-1_per_GPa": 1.8, "kinetic_energy_and_motion": "In 88%"}, {"frequency_cm-1": 165, "symmetry": "E", "allowed_in": "Raman", "gruneisen_parameter": 1.1, "slope_cm-1_per_GPa": 3.2, "kinetic_energy_and_motion": "In 100%"}, {"frequency_cm-1": 170, "symmetry": "A1", "allowed_in": "Raman", "gruneisen_parameter": 1.02, "slope_cm-1_per_GPa": 3.0, "kinetic_energy_and_motion": "In 99%"}, {"frequency_cm-1": 185, "symmetry": "T2", "allowed_in": "Raman and infrared", "gruneisen_parameter": 1.33, "slope_cm-1_per_GPa": 4.3, "kinetic_energy_and_motion": "Sb 47%, As 30%, In 23%; stretches In–Sb"}, {"frequency_cm-1": 198, "symmetry": "T2", "allowed_in": "Raman and infrared", "gruneisen_parameter": 1.48, "slope_cm-1_per_GPa": 5.1, "kinetic_energy_and_motion": "As 82%; stretches In–As"}, {"frequency_cm-1": 205, "symmetry": "A1", "allowed_in": "Raman", "gruneisen_parameter": 1.56, "slope_cm-1_per_GPa": 5.5, "kinetic_energy_and_motion": "As 87%; stretches In–As"}, {"frequency_cm-1": 205, "symmetry": "T2", "allowed_in": "Raman and infrared", "gruneisen_parameter": 1.45, "slope_cm-1_per_GPa": 5.2, "kinetic_energy_and_motion": "As 68%, In 27%; stretches In–As"}, {"frequency_cm-1": 206, "symmetry": "T1", "allowed_in": "neither Raman nor infrared", "gruneisen_parameter": 1.67, "slope_cm-1_per_GPa": 6.0, "kinetic_energy_and_motion": "As 69%, In 31%; stretches In–As"}, {"frequency_cm-1": 208, "symmetry": "T2", "allowed_in": "Raman and infrared", "gruneisen_parameter": 1.5, "slope_cm-1_per_GPa": 5.4, "kinetic_energy_and_motion": "As 65%, In 35%; stretches In–As"}, {"frequency_cm-1": 210, "symmetry": "E", "allowed_in": "Raman", "gruneisen_parameter": 1.58, "slope_cm-1_per_GPa": 5.7, "kinetic_energy_and_motion": "As 65%, In 35%; stretches In–As"}, {"frequency_cm-1": 212, "symmetry": "T2", "allowed_in": "Raman and infrared", "gruneisen_parameter": 1.52, "slope_cm-1_per_GPa": 5.6, "kinetic_energy_and_motion": "As 66%, In 34%; stretches In–As"}, {"frequency_cm-1": 216, "symmetry": "T1", "allowed_in": "neither Raman nor infrared", "gruneisen_parameter": 1.47, "slope_cm-1_per_GPa": 5.5, "kinetic_energy_and_motion": "As 66%, In 34%; stretches In–As"}], "bulk_modulus_GPa": 58}, "ground_state": {"method": "r²SCAN+rVV10", "program": "dft", "energy_above_hull_meV_per_atom": 12, "magnetic_order": "none"}, "notes_on_the_results": {"notes": ["If it's really a metal, free electrons largely hide the infrared lines.", "A separate calculation of its harmonic spectrum, by frozen waves, found no imaginary mode at its own wavevectors.", "The remaining notes are on the crystal's structure and ground state.", "The ground state's bands, in r²SCAN+rVV10, touch or overlap only slightly, and that functional can close a real gap."]}, "run_times": {"this_property": ["r²SCAN+rVV10 relaxation in a fixed cell, 3 runs (16 atoms, 6×6×6 k-mesh): from 24 s (3 steps) to 30 s (4 steps) on 16 vCPUs (AMD EPYC), summing to 81 s.", "r²SCAN+rVV10 finite-difference Γ-point phonons with their ground state, 3 runs (16 atoms, 6×6×6 k-mesh): 6.3 to 7.3 min each on 16 vCPUs (AMD EPYC), summing to 20 min.", "Together these used 5.7 vCPU-hours."]}}